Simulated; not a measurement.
{"step": "cyclo[CH2CH2CHCHCH]* → CpH* + H*", "abbreviations": {"CpH": "cyclopentadiene, C5H6"}, "face": "Ti₅Si₃(0001)", "about": "Part of a network of reactions for the thermal atomic layer deposition of Ti5Si3 on itself. The slab was cut from the crystal at rev-vdW-DF2's lattice (a = 7.444, c = 5.105 Å), and is 7.7 Å thick, with its lowest 53% of atoms held and Si and Ti outermost. In rev-vdW-DF2 it had the lowest surface energy of 13 endings of 3 low-index faces that aren't polar, each in its smallest cell, at chemical potentials midway between those of the film's equilibria with its two neighbouring solids. It's a magnet in rev-vdW-DF2, with up to 0.3 μB on an atom, and the learned potentials that proposed its structures take no spin. In rev-vdW-DF2's tests of this slab with Cl, CO and an adatom, a finer k-mesh than the energies' moved an energy of adsorption by up to 0.005 eV (0.2%), and more held layers by 0.08 eV (3.8%), where the percentages are of those energies' mean size. The moments lie in the slab's held underside, and the calculated crystal has none. They vary by a few μB a cell with the method and the k-mesh, at little cost in energy. r²SCAN+rVV10 would make the clean slab a stronger magnet, and 10 meV an atom lower than without spin, but that state isn't used.", "method": "Plane-wave PAW DFT in our DFT code. rev-vdW-DF2 made the structures and vibrations, from starts that learned potentials proposed, and r²SCAN+rVV10, optB88-vdW and RPBE are single points on those structures. optB88-vdW is close kin to rev-vdW-DF2, so their agreement shows little, and RPBE has no dispersion, so it binds large fragments too weakly. A star marks what is adsorbed. Each fragment is alone in its cell on a clean face, where a film that grows is crowded and rough. Energies are electronic, with no zero-point energy unless they say so. The slab is Ti54Si36, with its lowest 48 atoms held, in a cell of 1.44 nm² by 25 Å, with a dipole correction. Its k-mesh is 2×2 shifted for structures and 3×3 shifted for energies, which are extrapolated from a Gaussian smearing of 0.2 eV. Each energy had a search for lower electronic states. rev-vdW-DF2's also tested for a magnet, and the other methods have spin only where it found one. Wavenumbers are with the slab held still, so by the reduced mass the stretch of a bond to one of its atoms is too low, by up to about half where that atom is much the lighter. Reactants and products are each at their lowest found, and apart, from runs that aren't among those timed here. Atoms count as bonded within 1.22 times the sum of their covalent radii plus 0.1 Å, and hollows of different stacking aren't told apart.", "search": "The learned potential PET-MAD began 18 scans and 40 guesses with the bonds half made, and refined the lowest, which it also tried at 24 other places. Another learned potential climbed from 32 copies of the lowest tops. DFT tried 4 of the lowest paths, and a lower one may exist. Moves between sites and conformers are taken to be faster than the step. One calculator jumped between all these structures, which is the likely cause of any warning on its trajectory's energy.", "known_errors": ["Against 15 barriers of small molecules on Ru, Rh, Ir and NiAl, derived from measurements (three are those of functionals that match molecular beams, one of them RPBE), the mean absolute error was 0.41 eV (46% of the mean size) in rev-vdW-DF2, 0.50 (55%) in r²SCAN+rVV10, 0.35 (39%) in optB88-vdW and 0.16 (18%) in RPBE. On average rev-vdW-DF2 put the 7 from the gas 0.56 eV (77%) too low, the 5 splittings on the surface 0.29 eV (31%) too low and the 3 recombinations 0.28 eV (22%) too high. In rev-vdW-DF2, 29 differences between them of over 0.2 eV (0.87 on average) were 58% off, and 86% had the right sign. So rev-vdW-DF2 missed our pass mark (0.2 eV and 25%, with differences under 50% off and 85% right in sign). RPBE met it. Trends between faces are barely tested. No measured case had a halogen, a precursor or a large ligand, or was on Mo or a silicide.", "A random 162 steps were searched again on PET-MAD alone, about three times as hard and from another seed. In rev-vdW-DF2 its top was over 0.1 eV lower (about 14% of a typical barrier) in 24, and that much higher in 11. Only 10 of the lower ones were converged saddles that lead to the products, and those were at most 0.5 eV lower.", "As a test of the program alone, VASP made r²SCAN+rVV10 single points on the same structures for 1099 steps of smaller fragments without spin. Its barriers differed from our DFT code's by a mean 0.004 eV (0.6% of their mean size), and by at most 0.03."], "outcome": "The top is a saddle that was converged on DFT's forces, with a negative curvature along its mode. DFT relaxations from its two sides gave the structures before and after it. Those could stop at 0.05 eV/Å, so either may be a shelf and no true minimum.", "top_above_the_reactants_eV": {"rev-vdW-DF2": 0.8, "r²SCAN+rVV10": 0.84, "optB88-vdW": 0.81, "RPBE": 0.81, "range": "0.04 eV, 5% of their mean size (0.04 eV without RPBE)"}, "reaction_energy_eV": {"rev-vdW-DF2": -0.91, "r²SCAN+rVV10": -0.92, "optB88-vdW": -0.85, "RPBE": -0.74, "range": "0.18 eV, 21% of their mean size (0.07 eV without RPBE)", "signs": "agree"}, "rates": {"about": "By transition-state theory, at kT/h over the highest in free energy of the top and the two sides, with no tunnelling, diffusion or count of equivalent paths. Where two fragments meet, a constant is per site, and is to be multiplied by both coverages. The adsorbate's atoms vibrate harmonically on a rigid slab, with imaginary modes and those under 50 cm⁻¹ raised to that, which understates the entropy of what is loosely bound.", "°C": [200, 300, 400], "forward": {"rev-vdW-DF2_zero_point_change_to_the_top_eV": -0.19, "rev-vdW-DF2_prefactor_over_the_top_at_300_°C_per_s": "2.4e+13", "log10_rate_constant_per_s": {"rev-vdW-DF2": [6.8, 8.0, 8.9], "r²SCAN+rVV10": [6.3, 7.6, 8.6], "optB88-vdW": [6.7, 8.0, 8.9], "RPBE": [6.6, 7.9, 8.8], "range": [0.5, 0.4, 0.3], "range_without_RPBE": [0.5, 0.4, 0.3]}}, "backward": {"rev-vdW-DF2_zero_point_change_to_the_top_eV": -0.05, "rev-vdW-DF2_prefactor_over_the_top_at_300_°C_per_s": "1.0e+13", "log10_rate_constant_per_s": {"rev-vdW-DF2": [-4.7, -1.5, 0.7], "r²SCAN+rVV10": [-5.3, -2.0, 0.3], "optB88-vdW": [-4.1, -1.1, 1.1], "RPBE": [-3.0, -0.2, 1.8], "range": [2.3, 1.8, 1.5], "range_without_RPBE": [1.2, 0.9, 0.8]}}}, "in_rev-vdW-DF2": {"apart": {"cyclo[CH2CH2CHCHCH]*": "C to 1 Ti (×2); C to 3 Ti; H to 1 Ti (×2); C to 1 Si and 1 Ti", "CpH*": "C to 2 Ti (×2); C to 1 Ti (×2); C to 1 Si and 1 Ti; H to 1 Ti", "H*": "H to 3 Ti"}, "along_the_path": {"before": {"eV_against_the_top_on_the_structures_mesh": -0.58, "parting_C5–H7_Å": 1.14, "bonded": "C to 3 Ti; H to 1 Ti (×2); C to 1 Ti (×3)"}, "top": {"eV_against_the_top_on_the_structures_mesh": 0.0, "parting_C5–H7_Å": 1.78, "bonded": "C to 3 Ti; H to 1 Ti; C to 1 Ti (×3); H to 1 Si and 1 Ti"}, "after": {"eV_against_the_top_on_the_structures_mesh": -0.27, "parting_C5–H7_Å": 2.73, "bonded": "C to 3 Ti; H to 1 Ti; C to 1 Ti (×2); H to 1 Si and 2 Ti"}}, "at_the_top": {"bonds_to_the_slab_Å": {"C1–Ti(s)": [2.38, 2.43, 2.5], "H2–Ti(s)": [2.11], "C3–Ti(s)": [2.25], "C5–Ti(s)": [2.6], "H7–Si(s)": [1.74], "H7–Ti(s)": [1.88], "C11–Ti(s)": [2.13]}, "own_bonds_Å": {"C1–C3": 1.49, "C3–C5": 1.4, "C5–C8": 1.51, "C1–C11": 1.5, "C8–C11": 1.52}, "bader_charge_e": -1.28, "bader_charges_e": {"C1": -0.45, "C3": -0.2, "C5": -0.09, "C8": 0.05, "C11": -0.3}, "work_function_eV": {"clean": 4.54, "with_it": 4.16}, "d_band_centre_of_the_bonded_atoms_when_clean_eV": 0.95, "moment_of_the_cell_μB": {"clean": 2.07, "with_it": 2.59}, "largest_move_of_a_slab_atom_Å": 0.26, "wavenumbers_cm-1": "573i 108 117 181 215 283 346 402 539 611 653 730 742 779 867 873 906 952 983 995 1046 1083 1108 1142 1193 1241 1289 1295 1403 1431 2658 2868 2930 2969 3085 3124", "structure_Å": "C1 0.00 0.00 1.58; H2 -1.05 0.33 1.83; C3 1.05 0.92 2.11; H4 0.89 1.97 2.34; C5 2.17 0.16 2.45; H6 3.07 0.60 2.88; H7 2.94 -0.28 0.92; C8 1.73 -1.25 2.76; H9 2.47 -2.03 2.50; H10 1.58 -1.31 3.86; C11 0.41 -1.38 2.00; H12 -0.36 -2.03 2.44; Ti(s) 0.14 -1.77 -0.07; Ti(s) -1.37 0.79 -0.20; Ti(s) 1.73 0.79 -0.03; Si(s) 2.75 -1.58 -0.23"}}, "doubts": ["Some of these results are doubtful; see the notes after them."], "notes_on_the_results": {"doubts": ["cyclo[CH2CH2CHCHCH]* has no spin in r²SCAN+rVV10, which would make the slab a stronger magnet. Its energy includes rev-vdW-DF2's change with spin less the clean slab's, of -0.02 eV.", "cyclo[CH2CH2CHCHCH]* had the program's warning on its electronic state: unconfirmed state.", "CpH* has no spin in r²SCAN+rVV10, which would make the slab a stronger magnet. Its energy includes rev-vdW-DF2's change with spin less the clean slab's, of -0.01 eV.", "CpH* had the program's warning on its electronic state: unconfirmed state.", "H* has no spin in r²SCAN+rVV10, which would make the slab a stronger magnet. Its energy includes rev-vdW-DF2's change with spin less the clean slab's, of -0.03 eV.", "H* had the program's warning on its electronic state: changed order, unconfirmed state.", "The top has no spin in r²SCAN+rVV10, which would make the slab a stronger magnet. Its energy includes rev-vdW-DF2's change with spin less the clean slab's, of -0.02 eV.", "The top had the program's warning on its electronic state: unconfirmed state."]}, "run_times": ["a search for a fragment's poses with the learned potential PET-MAD (102 atoms): 1,278 s on 16 vCPUs (Intel Xeon).", "a search for a step's saddles with the learned potential PET-MAD (102 atoms): 2,128 s on 16 vCPUs (Intel Xeon).", "rev-vdW-DF2 search for a saddle and its ends in our DFT code, with the learned potential PET-MAD choosing the steps, 2 runs (102 atoms): 2,626 to 2,723 s each on 16 vCPUs (AMD EPYC, Intel Xeon).", "rev-vdW-DF2 relaxation of a slab in our DFT code (90 atoms): 360 s on 16 vCPUs (AMD EPYC).", "rev-vdW-DF2 single point on a slab in our DFT code, with a search for lower electronic states, 4 runs (90 to 102 atoms): 38 to 9,352 s each on 16 vCPUs (AMD EPYC, Intel Xeon).", "r²SCAN+rVV10 single point on a slab in our DFT code, with a search for lower electronic states, 2 runs (90 to 102 atoms): 315 to 334 s each on 16 vCPUs (AMD EPYC, Intel Xeon).", "optB88-vdW single point on a slab in our DFT code, with a search for lower electronic states (90 atoms): 889 s on 16 vCPUs (AMD EPYC).", "RPBE single point on a slab in our DFT code, with a search for lower electronic states (90 atoms): 1,175 s on 16 vCPUs (AMD EPYC).", "searches for saddles and their ends with a learned potential, and not DFT (102 atoms): 26 s on one shared H100.", "rev-vdW-DF2 single point on a slab in our DFT code, with a search for lower electronic states (102 atoms): 838 s on 32 vCPUs (AMD EPYC).", "optB88-vdW single point on a slab in our DFT code, with a search for lower electronic states (102 atoms): 592 s on 32 vCPUs (AMD EPYC).", "RPBE single point on a slab in our DFT code, with a search for lower electronic states (102 atoms): 694 s on 32 vCPUs (AMD EPYC).", "rev-vdW-DF2 force constants of an adsorbate by finite differences in our DFT code, 2 runs (102 atoms): 1,772 to 2,519 s each on 16 vCPUs (AMD EPYC, Intel Xeon)."]}